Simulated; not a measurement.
{"formula": "Ba2In2O5", "space_group": "I-42m", "property": "elastic stiffness", "method": {"name": "r²SCAN, from the stresses under strains of about 1% with the atoms relaxed, at 0 K", "program": "dft", "known_error": "In our tests of r²SCAN on semiconductors and insulators without moments, the bulk modulus was typically 6% from the measured one (167 crystals), and the shear modulus 4%, mostly too high (57)."}, "notes": ["The constants are the independent ones, in Voigt's notation, with x along a and y in the plane of a and b.", "The first three moduli are a polycrystal's, as Hill's means of Reuss's and Voigt's bounds, and they give the sound speeds and the Debye temperature. The hydrostatic bulk modulus is a single crystal's, in the limit of zero pressure. The minimum conductivity is Cahill's estimate of what vibrations alone would carry in the same solid fully disordered, at high temperature, and isn't the crystal's.", "An elastically stable crystal can still have unstable vibrations.", "The remaining notes are on the crystal's structure and ground state.", "The gap of an oxide of Zn, Cd, In or tetravalent Sn in r²SCAN is often half the real one."], "caution": "The crystal's structure or ground state is in some doubt; see the notes after the results.", "values": {"bulk_modulus_GPa": 97.5, "shear_modulus_GPa": 33.9, "young_modulus_GPa": 91.1, "poisson_ratio": 0.34, "elastically_stable": true, "elastic_constants_GPa": {"C11": 153, "C12": 59.0, "C13": 84.4, "C33": 117, "C44": 39.0, "C66": 35.6}, "density_g_per_cm3": 6.2, "hydrostatic_bulk_modulus_GPa": 97.4, "bulk_modulus_bounds_GPa": [97.4, 97.7], "shear_modulus_bounds_GPa": [32.0, 35.8], "universal_anisotropy_index": 0.59, "bulk_over_shear_modulus": 2.88, "young_moduli_along_x_y_z_GPa": [92.2, 92.2, 49.6], "linear_compressibilities_along_x_y_z_per_TPa": [3.07, 3.07, 4.13], "longitudinal_sound_speed_km_per_s": 4.8, "transverse_sound_speed_km_per_s": 2.34, "mean_sound_speed_km_per_s": 2.63, "debye_temperature_K": 302, "minimum_lattice_thermal_conductivity_W_per_m_K": 0.79}, "structure": {"cell": {"a": 5.813, "c": 9.261}, "sites": [["Ba", "4c", 0, 0.5, 0], ["In", "4e", 0, 0, 0.2228], ["O", "2a", 0, 0, 0], ["O", "8i", 0.2252, 0.2252, 0.3172]], "relaxed_in": "r²SCAN", "starting_structure": "a calculated one from the Alexandria database"}, "ground_state": {"method": "r²SCAN", "program": "dft", "energy_above_hull_meV_per_atom": 71, "magnetic_order": "none"}, "notes_on_the_results": {"notes": ["The remaining notes are on the crystal's structure and ground state.", "Another structure of this formula, one from the Materials Project in space group Ima2, lies 70 meV per atom below the crystal."]}, "run_times": {"this_property": ["r²SCAN relaxation in a fixed cell for the elastic constants, 2 runs (9 atoms, 5×5×5 k-mesh, 6 steps): 11 to 14 s each on 16 vCPUs (AMD EPYC).", "r²SCAN relaxation in a fixed cell for the elastic constants, 3 runs (9 atoms, 5×5×5 k-mesh): from 10 s (1 step) to 23 s (4 steps) on 4 vCPUs (AMD EPYC), summing to 51 s.", "Together these used 10 vCPU-minutes."]}}